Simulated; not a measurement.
{"formula": "InGa2", "space_group": "I4/mmm", "property": "orbital make-up of the electronic states", "method": {"name": "r²SCAN, with Löwdin's projections of the states", "program": "our DFT code", "known_error": "In our tests on 61 crystals, our DFT code and VASP agreed within 0.05 eV on a centre and 1 point on a share nine times in ten, but another choice of orbitals often changes a share by 10 to 60% of itself, and typically moves a centre by 0.1 eV, or by 0.3 for an early metal's d and 0.7 for a metal's p."}, "notes": ["Our DFT code projects the states on free atoms' orbitals, made orthogonal by Löwdin's method, and our own script averages over energy, so counts and shares are approximate.", "A shell's centre is the mean energy of the middle 80% of its filled states, over all its element's atoms, and its marks are the means around their 10% and 90% points. Its count includes its share of the bonds, so a formally empty shell has one too.", "Energies are from the Fermi level, and states are counted down to −17 eV. A shell may have gaps between its marks, so its centre is a mean and needn't be a level. Weight in a distant band can pull a mark far out, and the centre too.", "Densities of states are of both spins, and are converged to about 5%, except beside narrow peaks and in dips. Those at the Fermi level are averaged over about 0.1 eV, so beside a steep edge they take in its tail.", "The rest of the states lies in shells that aren't named, such as most elements' outer s, or in no orbital, as between the atoms.", "These states are calculated without spin–orbit coupling, which would split In 5p."], "structure": {"cell": {"a": 3.157, "c": 12.491}, "sites": [["In", "2a", 0, 0, 0], ["Ga", "4e", 0, 0, 0.321]], "relaxed_in": "r²SCAN", "starting_structure": "a calculated one from the Alexandria database"}, "values": {"filled_shells": {"In 5s": {"electrons_per_atom": 1.2, "centre_eV": -4.57, "lower_mark_eV": -9.0, "upper_mark_eV": -0.9}, "In 5p": {"electrons_per_atom": 1.7, "centre_eV": -4.12, "lower_mark_eV": -8.9, "upper_mark_eV": -0.7}, "Ga 4s": {"electrons_per_atom": 1.3, "centre_eV": -5.09, "lower_mark_eV": -9.6, "upper_mark_eV": -1.1}, "Ga 4p": {"electrons_per_atom": 1.8, "centre_eV": -4.1, "lower_mark_eV": -8.9, "upper_mark_eV": -0.6}}, "states_at_the_fermi_level_per_eV_per_atom": 0.38, "mean_states_per_eV_per_atom_in_ranges_from_the_fermi_level": {"−1.5 to 0 eV": 0.39, "−0.3 to 0 eV": 0.37, "0 to 0.3 eV": 0.36, "0 to 1.5 eV": 0.41}, "shares_at_the_fermi_level_percent": {"Ga 4p": 47, "Ga 4s": 20, "In 5p": 19, "In 5s": 12, "the rest": 3}, "states_at_the_fermi_level_per_eV_per_atom_of_its_element": {"In 5s": 0.13, "In 5p": 0.22, "Ga 4s": 0.11, "Ga 4p": 0.27}}, "ground_state": {"method": "r²SCAN", "program": "our DFT code", "energy_above_hull_meV_per_atom": 120, "magnetic_order": "none"}, "notes_on_the_results": {"notes": ["Within 1.5 eV of the Fermi level the density of states, per eV and atom and averaged over about 0.1 eV, is highest (0.46) at +0.95 eV. Within 1.5 eV of the Fermi level it is lowest (0.35) at −1.35 eV.", "The remaining notes are on the crystal's structure and ground state.", "Another structure of this formula, one from Alexandria in space group C2/m, lies 58 meV per atom below the crystal."]}, "run_times": {"this_property": ["Our DFT code, r²SCAN single point with density of states (3 atoms, 12×12×12 k-mesh, 21×21×21 k-mesh for the density of states): 29 s on 4 vCPUs (Intel Xeon)."]}}